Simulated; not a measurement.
{"formula": "WBe2", "space_group": "P6_3/mmc", "property": "Bader charges", "method": {"name": "r²SCAN, with Bader's analysis of the density", "program": "our DFT code", "known_error": "In our tests on over 100 crystals, our DFT code's and VASP's mean charges of an element differed by 0.01 e in the median, and by about 0.3 e at most, in perchlorates, where our DFT code's match a calculation with all the electrons."}, "notes": ["Sites are numbered by element in the order of the structure's list, and are given only where an element's atoms differ by 0.05 e or more.", "A Bader charge is not an oxidation state: in a salt it's usually smaller, and in an alloy it also counts how the atoms share the space.", "Our own script averages the atoms' charges, and gives any maximum of the density on a bond between two like atoms of a non-metal or metalloid to those atoms.", "Electrons between the atoms, as in an electride, count as an atom's unless the density has a maximum there.", "The values leave out spin–orbit coupling."], "values": {"mean_charges_e": {"W": -1.62, "Be": 0.81}, "charges_of_unlike_sites_e": {"Be1": 1.06, "Be2": 0.73}, "mean_basin_volumes_Å3": {"W": 21.8, "Be": 4.7}}, "structure": {"cell": {"a": 4.441, "c": 7.302}, "sites": [["W", "4f", "1/3", "2/3", 0.0628], ["Be", "2a", 0, 0, 0], ["Be", "6h", 0.8298, 0.6596, 0.25]], "relaxed_in": "r²SCAN", "starting_structure": "a calculated one from the Materials Project"}, "ground_state": {"method": "r²SCAN", "program": "our DFT code", "energy_above_hull_meV_per_atom": 0, "magnetic_order": "none"}, "notes_on_the_results": {"notes": ["The remaining notes are on the crystal's structure and ground state.", "An estimate puts this formula's other structure higher. It rests on a stored DFT result in our DFT code's r²SCAN+rVV10, shifted by a fit to the scale of our DFT code's r²SCAN. Only the shift depends on a structure that a learned potential relaxed."]}, "run_times": {"this_property": ["Our DFT code, r²SCAN single point with Bader charges (12 atoms, 847 k-points): 3.3 min on 4 vCPUs (AMD EPYC)."]}}